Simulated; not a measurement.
{"formula": "Nb4GaC3", "space_group": "P6_3/mmc", "property": "electric field gradients and quadrupole couplings", "method": {"name": "r²SCAN", "program": "dft", "known_error": "In our tests on 74 crystals, 83 quadrupole couplings of various elements lay typically 10% from the measured ones, and within 25% four times in five, though small ones can be far off."}, "notes": ["The gradients are for atoms at rest. Vzz is the tensor's principal value of largest size. A coupling is the size of eQVzz/h, for the isotope's tabulated quadrupole moment Q (Stone, IAEA, INDC(NDS)-0833, 2021). A site's number counts its element's sites in the structure's order."], "structure": {"cell": {"a": 3.153, "c": 23.933}, "sites": [["Nb", "4e", 0, 0, 0.1586], ["Nb", "4f", "1/3", "2/3", 0.0559], ["Ga", "2c", "1/3", "2/3", 0.25], ["C", "2a", 0, 0, 0], ["C", "4f", "1/3", "2/3", 0.6096]], "relaxed_in": "r²SCAN", "starting_structure": "a calculated one, made by putting other elements into a structure from the Materials Project or the Crystallography Open Database and relaxing it with the learned potential PET-OMat"}, "values": {"sites": {"Nb1": {"Vzz_1e21_V_per_m2": 3.5, "asymmetry": 0.0, "isotope": "93Nb", "quadrupole_coupling_size_MHz": 27.1, "highest_NQR_line_MHz": 4.52}, "Nb2": {"Vzz_1e21_V_per_m2": -1.1, "asymmetry": 0.0, "isotope": "93Nb", "quadrupole_coupling_size_MHz": 8.49, "highest_NQR_line_MHz": 1.42}, "Ga": {"Vzz_1e21_V_per_m2": -14.3, "asymmetry": 0.0, "Vzz_axis": "along c", "isotope": "69Ga", "quadrupole_coupling_size_MHz": 59.1, "highest_NQR_line_MHz": 29.6}, "C1": {"Vzz_1e21_V_per_m2": -0.37, "asymmetry": 0.0}, "C2": {"Vzz_1e21_V_per_m2": 0.13, "asymmetry": 0.0}}}, "ground_state": {"method": "r²SCAN", "program": "dft", "energy_above_hull_meV_per_atom": 0, "magnetic_order": "none"}, "notes_on_the_results": {"notes": ["By Löwdin's projections, Ga's p orbital along the axis of Vzz holds 0.98 electrons, and the two across it 0.62 each on average. These counts move charge from anions to cations, so they compare only between sites with like neighbours, and to about 0.03 electron. In our tests such counts followed large changes of a gradient, but not always those of about 10%.", "At Nb1, Nb2, C1 and C2, a coarser mesh of k-points may change the gradient by up to a quarter, or by 0.04 × 10²¹ V/m² where it is small."]}, "run_times": {"this_property": ["r²SCAN single point with electric field gradients, 2 runs (16 atoms): 6 s (768 k-points) and 10 s (1,200 k-points) on 16 vCPUs (AMD EPYC).", "r²SCAN single point (16 atoms, 768 k-points): 9 s on 16 vCPUs (AMD EPYC).", "Together these used 6.7 vCPU-minutes."]}}